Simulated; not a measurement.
{"formula": "YAlC", "space_group": "Cmcm", "property": "shifts of the vibrations at Γ with pressure", "method": {"name": "harmonic modes at Γ, from force constants by displacements in r²SCAN+rVV10, in cells with 2% less and more volume, with the shape and atoms relaxed", "program": "The DFT code, with our own scripts for the modes and their slopes", "known_error": "In our only test on a metal, Sb, the slope was nearly twice the measured one, while in 14 insulators without moments, half of 62 measured slopes, all under 10 cm⁻¹ per GPa, were met within 0.4."}, "notes": ["A Grüneisen parameter is −d ln ν/d ln V, and a slope is that times the frequency over the bulk modulus, both at zero pressure and 0 K.", "In our tests, two codes' Grüneisen parameters differed by up to 0.15 for lines above 170 cm⁻¹, and mostly by up to 0.4 for those from 90 to 150, and none under 90 was compared. For a line near 90 cm⁻¹ that pressure softens fast, they were −5.9 and −4.4.", "In our tests on 20 non-magnetic metals in r²SCAN, 1.5 times the k-points along each axis changed the highest line's Grüneisen parameter by 3% or less in 18, and by 10 and 14% in the other two.", "The k-points can move a metal's low modes far: in our tests a denser mesh raised one by half in one metal, and made a large imaginary one real in another."], "caution": "Some of these results are doubtful; see the notes after them.", "values": {"highest_mode_slope_cm-1_per_GPa": 6.7, "highest_mode_gruneisen_parameter": 1.17, "least_gruneisen_parameter_of_modes_from_50_cm-1": 0.58, "modes": [{"frequency_cm-1": 159, "symmetry": "B3g", "allowed_in": "Raman", "gruneisen_parameter": 1.0, "slope_cm-1_per_GPa": 1.6, "kinetic_energy_and_motion": "Y 52%, Al 46%"}, {"frequency_cm-1": 159, "symmetry": "Ag", "allowed_in": "Raman", "gruneisen_parameter": 0.8, "slope_cm-1_per_GPa": 1.2, "kinetic_energy_and_motion": "Y 85%"}, {"frequency_cm-1": 170, "symmetry": "B1g", "allowed_in": "Raman", "gruneisen_parameter": 1.06, "slope_cm-1_per_GPa": 1.7, "kinetic_energy_and_motion": "Y 100%"}, {"frequency_cm-1": 227, "symmetry": "B1u", "allowed_in": "infrared", "gruneisen_parameter": 1.17, "slope_cm-1_per_GPa": 2.5, "kinetic_energy_and_motion": "Al 76%, Y 24%"}, {"frequency_cm-1": 233, "symmetry": "B3u", "allowed_in": "infrared", "gruneisen_parameter": 1.44, "slope_cm-1_per_GPa": 3.2, "kinetic_energy_and_motion": "Al 60%, Y 30%"}, {"frequency_cm-1": 256, "symmetry": "B1g", "allowed_in": "Raman", "gruneisen_parameter": 1.06, "slope_cm-1_per_GPa": 2.6, "kinetic_energy_and_motion": "Al 84%, C 16%"}, {"frequency_cm-1": 262, "symmetry": "B3g", "allowed_in": "Raman", "gruneisen_parameter": 1.77, "slope_cm-1_per_GPa": 4.4, "kinetic_energy_and_motion": "Al 52%, Y 48%"}, {"frequency_cm-1": 289, "symmetry": "B2u", "allowed_in": "infrared", "gruneisen_parameter": 0.58, "slope_cm-1_per_GPa": 1.6, "kinetic_energy_and_motion": "Al 43%, Y 30%, C 27%"}, {"frequency_cm-1": 328, "symmetry": "Ag", "allowed_in": "Raman", "gruneisen_parameter": 0.93, "slope_cm-1_per_GPa": 2.9, "kinetic_energy_and_motion": "Al 63%, C 23%"}, {"frequency_cm-1": 421, "symmetry": "B1u", "allowed_in": "infrared", "gruneisen_parameter": 1.54, "slope_cm-1_per_GPa": 6.2, "kinetic_energy_and_motion": "C 91%"}, {"frequency_cm-1": 465, "symmetry": "B3g", "allowed_in": "Raman", "gruneisen_parameter": 1.25, "slope_cm-1_per_GPa": 5.5, "kinetic_energy_and_motion": "C 97%"}, {"frequency_cm-1": 480, "symmetry": "B2u", "allowed_in": "infrared", "gruneisen_parameter": 0.69, "slope_cm-1_per_GPa": 3.2, "kinetic_energy_and_motion": "C 64%, Al 36%; stretches Al–C"}, {"frequency_cm-1": 529, "symmetry": "Ag", "allowed_in": "Raman", "gruneisen_parameter": 0.69, "slope_cm-1_per_GPa": 3.5, "kinetic_energy_and_motion": "C 75%, Al 24%; stretches Al–C"}, {"frequency_cm-1": 596, "symmetry": "B3u", "allowed_in": "infrared", "gruneisen_parameter": 1.13, "slope_cm-1_per_GPa": 6.4, "kinetic_energy_and_motion": "C 81%, Al 19%; stretches Al–C"}, {"frequency_cm-1": 603, "symmetry": "B1g", "allowed_in": "Raman", "gruneisen_parameter": 1.17, "slope_cm-1_per_GPa": 6.7, "kinetic_energy_and_motion": "C 84%, Al 16%; stretches Al–C"}], "bulk_modulus_GPa": 105, "percent_change_of_axes_for_1_percent_of_volume": {"a": 0.19, "b": 0.48, "c": 0.33}}, "structure": {"cell": {"a": 3.401, "b": 11.404, "c": 5.036}, "sites": [["Y", "4c", 0, 0.1723, 0.25], ["Al", "4c", 0, 0.4293, 0.25], ["C", "4c", 0, 0.8277, 0.25]], "relaxed_in": "r²SCAN+rVV10", "starting_structure": "a calculated one from the Materials Cloud three-dimensional crystals database, as copied in the data set Massive Atomic Diversity"}, "ground_state": {"method": "r²SCAN+rVV10", "program": "dft", "energy_above_hull_meV_per_atom": 4, "magnetic_order": "none"}, "notes_on_the_results": {"notes": ["If it's really a metal, free electrons largely hide the infrared lines.", "A separate calculation of its harmonic spectrum, by frozen waves, found no imaginary mode at its own wavevectors."]}, "run_times": {"this_property": ["r²SCAN+rVV10 relaxation in a fixed cell, 6 runs (6 atoms, 900 k-points): from 7 s (2 steps) to 13 s (3 steps) on 16 vCPUs (AMD EPYC), summing to 63 s.", "r²SCAN+rVV10 finite-difference Γ-point phonons with their ground state, 3 runs (6 atoms, 900 k-points): 90 to 97 s each on 16 vCPUs (AMD EPYC), summing to 4.6 min.", "Together these used 91 vCPU-minutes."]}}